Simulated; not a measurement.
{"formula": "YBi2O4Cl", "space_group": "P4/mmm", "property": "elastic stiffness", "method": {"name": "r²SCAN, from the stresses under strains of about 1% with the atoms relaxed, at 0 K", "program": "dft", "known_error": "In our tests of r²SCAN on semiconductors and insulators without moments, the bulk modulus was typically 6% from the measured one (167 crystals), and the shear modulus 4%, mostly too high (57)."}, "notes": ["The constants are the independent ones, in Voigt's notation, with x along a and y in the plane of a and b.", "The first three moduli are a polycrystal's, as Hill's means of Reuss's and Voigt's bounds, and they give the sound speeds and the Debye temperature. The hydrostatic bulk modulus is a single crystal's, in the limit of zero pressure. The minimum conductivity is Cahill's estimate of what vibrations alone would carry in the same solid fully disordered, at high temperature, and isn't the crystal's.", "An elastically stable crystal can still have unstable vibrations.", "The values leave out spin–orbit coupling.", "The remaining notes are on the crystal's structure and ground state.", "The gap in r²SCAN is typically 20 to 30% too narrow, by our tests.", "With spin–orbit coupling a gap in r²SCAN is usually too narrow, so it needn't be nearer the real one than the gap without."], "caution": "Some of these results are doubtful; see the notes after them.", "values": {"bulk_modulus_GPa": 77.4, "shear_modulus_GPa": 40.8, "young_modulus_GPa": 104, "poisson_ratio": 0.28, "elastically_stable": true, "elastic_constants_GPa": {"C11": 180, "C12": 96.3, "C13": 31.4, "C33": 90.5, "C44": 23.0, "C66": 91.8}, "density_g_per_cm3": 7.52, "hydrostatic_bulk_modulus_GPa": 69.5, "bulk_modulus_bounds_GPa": [69.5, 85.4], "shear_modulus_bounds_GPa": [34.7, 47.0], "universal_anisotropy_index": 2.0, "bulk_over_shear_modulus": 1.9, "young_moduli_along_x_y_z_GPa": [126, 126, 83.4], "linear_compressibilities_along_x_y_z_per_TPa": [2.57, 2.57, 9.27], "longitudinal_sound_speed_km_per_s": 4.19, "transverse_sound_speed_km_per_s": 2.33, "mean_sound_speed_km_per_s": 2.59, "debye_temperature_K": 302, "minimum_lattice_thermal_conductivity_W_per_m_K": 0.75}, "structure": {"cell": {"a": 3.86, "c": 8.981}, "sites": [["Y", "1a", 0, 0, 0], ["Bi", "2h", 0.5, 0.5, 0.2773], ["O", "4i", 0, 0.5, 0.1538], ["Cl", "1b", 0, 0, 0.5]], "relaxed_in": "r²SCAN", "starting_structure": "a measured one from the Crystallography Open Database"}, "ground_state": {"method": "r²SCAN", "program": "dft", "energy_above_hull_meV_per_atom": 0, "magnetic_order": "none"}, "notes_on_the_results": {"notes": ["The crystal is so anisotropic that its polycrystal's shear modulus, and what follows from that, is only a rough guide."]}, "run_times": {"this_property": ["r²SCAN relaxation in a fixed cell for the elastic constants, 5 runs (8 atoms, 128 k-points): from 9 s (1 step) to 25 s (5 steps) on 4 vCPUs (AMD EPYC), summing to 94 s."]}}